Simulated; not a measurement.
{"formula": "FePSe", "space_group": "P2_1/c", "property": "electric field gradients and quadrupole couplings", "method": {"name": "r²SCAN", "program": "dft", "known_error": "In our tests on 74 crystals, 83 quadrupole couplings of various elements lay typically 10% from the measured ones, and within 25% four times in five, though small ones can be far off."}, "notes": ["The gradients are for atoms at rest. Vzz is the tensor's principal value of largest size."], "caution": "The crystal's structure or ground state is in some doubt; see the notes after the results.", "structure": {"cell": {"a": 5.71, "b": 5.684, "c": 5.768, "beta": 112.29}, "sites": [["Fe", "4e", 0.2356, 0.0077, 0.2131], ["P", "4e", 0.3578, 0.1329, 0.6202], ["Se", "4e", 0.1619, 0.6273, 0.3163]], "relaxed_in": "r²SCAN", "starting_structure": "a calculated one from the Materials Project"}, "values": {"sites": {"Fe": {"Vzz_1e21_V_per_m2": -6.01, "asymmetry": 0.32, "Vzz_axis": "along its bonds to P and Se"}, "P": {"Vzz_1e21_V_per_m2": 10.2, "asymmetry": 0.26}, "Se": {"Vzz_1e21_V_per_m2": -13.1, "asymmetry": 0.33}}}, "ground_state": {"method": "r²SCAN", "program": "dft", "energy_above_hull_meV_per_atom": 124, "magnetic_order": "none"}, "notes_on_the_results": {"notes": ["By Löwdin's projections, Fe's d orbitals hold 7.05 electrons, and dxy + dx²−y² − (dxz + dyz)/2 − dz² is −0.21, with z along the axis of Vzz. These counts move charge from anions to cations, so they compare only between sites with like neighbours, and to about 0.03 electron. A positive imbalance makes Vzz more positive, but uneven p orbitals, which aren't counted, often outweigh it.", "The remaining notes are on the crystal's structure and ground state.", "Another structure of this formula, one from OQMD in space group P2_1/c too but with its atoms arranged differently, lies 121 meV per atom below the crystal.", "In the search of magnetic orders, one start lost its moments as it relaxed, and ended about 121 meV per atom below the ground state that is given, in another structure. So the crystal has a lower form.", "In r²SCAN, a gap as narrow as this crystal's is often half the real one, or less."]}, "run_times": {"this_property": ["r²SCAN single point with electric field gradients (12 atoms, 252 k-points): 18 s on 4 vCPUs (AMD EPYC).", "r²SCAN single point (12 atoms, 252 k-points): 27 s on 4 vCPUs (AMD EPYC).", "Together these used 3.0 vCPU-minutes."]}}